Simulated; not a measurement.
{"material": "amorphous Zr₈₉La₁₁ oxide", "family": "amorphous high-κ oxides", "design": {"base": "Zr", "second": "La", "second_percent": 11, "third": null, "third_percent": 0, "fourth": null, "fourth_percent": 0, "nitrogen": 0}, "nominal_atomic_percent": {"La": 3.74, "O": 66.04, "Zr": 30.22}, "method": "The learned potential PET-MAD-S 1.6 cooled 6 melts of about 101 atoms (starting temperature 3800 to 4100 K) at 87 to 780 K/ps, with its pressure corrected to DFT's, to 45% of their starting temperature, and then to 300 K in a few ps. r²SCAN+rVV10 then relaxed each glass's atoms and volume at 0 K. Springs kept the hot anions from pairing. So fast a quench leaves more disorder than a real glass has, and the composition may really crystallise or unmix. VASP then calculated the cells in r²SCAN+rVV10 at one k-point, without spin. A cell counts as relaxed if no force is over 0.15 eV/Å. A learned potential proposes how the ions follow a strain or a field, and directions in which it slides are pinned. That can leave one cell's modulus a fifth too high. The moduli are Voigt's averages, an upper bound. Neighbours are counted within 1.32 times the cation's usual distance to its three nearest anions, and their means are over the cations. The mean bond length averages each kind of bond's median. The formation energy is from the elements' crystals and molecules, whose runs had their own cutoff and k-meshes, with no correction. The electrons' responses are plain r²SCAN's. The spectrum is of independent electrons on a finer mesh, with the empty bands raised by HSE06's shift. Tauc's line is fitted where α is 30,000 to 200,000 per cm, and no gap is given where it ends well below the cells' lowest transitions. The index is at 633 nm, from ε∞ in a finite field, with that spectrum's dispersion.", "check_against_measurements": {"summary": "Against measurements on dense films and bulk glasses of oxides and oxynitrides, this method's mean error, and its root-mean-square error in a change, were: density 1% low and 5% (45 cases); Young's modulus 18% low and 21% (29 cases); index 1% high and 3% (34 cases); dielectric constant κ 3% low and 37% (76 cases); Tauc gap 13% low and 23% (31 cases, and 1 with no value). Over amorphous materials of all sorts, they were 1% high and 2% for 50 bond lengths, and 1% high and 13% for 53 coordination numbers. No formation energy or thermal conductivity was compared.", "properties": {"density": {"bar": "met", "least_change_taken_as_resolved": "12%"}, "Young's modulus": {"bar": "missed, with an error in a change of 21% (23% among films), against a bar of 11% and 64% for predicting no change", "least_change_taken_as_resolved": "26%"}, "refractive index": {"bar": "missed, with an error in a change of 4.1% among films, against a bar of 3.5% and 19% for predicting no change", "least_change_taken_as_resolved": "7%"}, "dielectric constant κ": {"bar": "missed, with an error in a change of 37% (45% among films), against a bar of 15% and 90% for predicting no change", "least_change_taken_as_resolved": "57%"}, "Tauc gap": {"bar": "missed, with an error in a change of 23%, against a bar of 9% and 39% for predicting no change", "least_change_taken_as_resolved": "26%"}, "mean bond length": {"bar": "missed, with an error in a change of 2.7% among films, against a bar of 2% and 22% for predicting no change", "least_change_taken_as_resolved": "4%"}, "mean coordination number": {"bar": "missed, with an error in a change of 13% (15% among films), against a bar of 10% and 69% for predicting no change", "least_change_taken_as_resolved": "17%"}}}, "known_limit": "In the comparison with measurements, five of nine films with much La or Zr had a calculated κ of 1.6 to 1.8 times the measured one, though two of LaLuO₃ had a third too little. So a rise in κ that comes from adding either may not be real.", "density_g_per_cm3": {"mean": 5.532, "standard_error": 0.079, "cells": 6}, "youngs_modulus_gpa": {"mean": 120.114, "standard_error": 6.729, "cells": 6}, "refractive_index": {"mean": 2.154, "standard_error": 0.023, "cells": 4}, "static_dielectric_constant": {"mean": 23.325, "standard_error": 1.554, "cells": 4}, "tauc_gap_ev": {"mean": 5.17, "standard_error": 0.038, "cells": 4}, "mean_coordination": {"mean": 6.561, "standard_error": 0.098, "cells": 6}, "mean_bond_length_angstrom": {"mean": 2.183, "standard_error": 0.006, "cells": 6}, "formation_energy_ev_per_atom": {"mean": -3.675, "standard_error": 0.006, "cells": 6}, "reuss_lower_bound_on_youngs_modulus_gpa": 106.626, "neighbours": {"La": {"O": {"number": 8.045, "median_distance_angstrom": 2.559}}, "O": {"La": {"number": 0.444, "median_distance_angstrom": 2.559}, "Zr": {"number": 2.927, "median_distance_angstrom": 2.126}}, "Zr": {"O": {"number": 6.383, "median_distance_angstrom": 2.126}}}, "spectrum": {"note": "Near and below the gap it includes the defect states that so fast a quench leaves.", "photon_energy_ev": [4.2, 4.7, 5.2, 5.7, 6.2, 6.7, 7.2, 7.7, 8.2], "epsilon_2": [0.0, 0.0, 0.049, 0.552, 1.977, 3.873, 5.405, 5.891, 5.841]}, "notes_on_the_results": {"remarks": ["3 of the 6 melts showed Bragg peaks at first, and ended amorphous only when cooled again, faster.", "HSE06's highest filled and lowest empty levels at Γ, which may be a defect's, lie 5.06, 5.05, 4.95, 5.00 eV apart in the cells. It puts the six levels on each side of the gap 1.12 eV further apart, on average, than r²SCAN does.", "Tauc's line is fitted to the cells' mean r²SCAN spectrum of independent electrons, raised by that much, where α is 30,000 to 200,000 cm⁻¹. α first reaches 10,000 cm⁻¹ at 5.30 eV and 100,000 cm⁻¹ at 5.90 eV.", "The cells' own indices are 2.180, 2.090, 2.195, 2.151, and those cells' mean density is 5.483 g/cm³."]}, "run_times": ["melt and quench on the learned potential PET-MAD-S 1.6 (with VASP's single points, to correct its pressure), 6 runs (98 to 103 atoms): 3,419 to 12,650 s each on 4 vCPUs (AMD EPYC, Intel Xeon).", "r²SCAN+rVV10 relaxation in VASP, 6 runs (98 to 103 atoms): 383 to 1,235 s each on 16 vCPUs (AMD EPYC, Intel Xeon).", "r²SCAN response to a field in VASP, 4 runs (100 to 103 atoms): 2,494 to 3,835 s each on 16 vCPUs (AMD EPYC, Intel Xeon).", "r²SCAN+rVV10 force constants in VASP, 4 runs (100 to 103 atoms): 770 to 981 s each on 16 vCPUs (AMD EPYC).", "r²SCAN+rVV10 elastic constants in VASP, 6 runs (98 to 103 atoms): 1,202 to 2,213 s each on 16 vCPUs (AMD EPYC, Intel Xeon).", "HSE06 levels in VASP, 4 runs (100 to 103 atoms): 290 to 616 s each on 16 vCPUs (AMD EPYC).", "r²SCAN optical spectrum in VASP, 4 runs (100 to 103 atoms): 798 to 991 s each on 16 vCPUs (AMD EPYC)."]}